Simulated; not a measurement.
{"formula": "C13H15Cl2NO2", "space_group": "P-1", "property": "spin–orbit splittings at the band edges", "method": {"name": "r²SCAN with spin–orbit coupling", "program": "dft", "known_error": "In our tests on 11 semiconductors with no atom heavier than tellurium, r²SCAN's split-off energies were typically 5% under the measured ones (in Carrier and Wei, arXiv:cond-mat/0403409), while its gaps are usually too narrow, and its spin splittings have had only one test against measurement (Sakano et al., arXiv:1205.3005)."}, "notes": ["The bands, and so the gap, were made self-consistent with spin–orbit coupling, with no atom moved.", "The crystal has an inversion, which with time reversal keeps every level twofold, so no band's spins are split.", "Coordinates of k are in the reciprocal axes of the conventional cell.", "The remaining notes are on the crystal's structure and ground state.", "In a crystal of molecules, the gap in r²SCAN+rVV10 was typically 35 to 45% narrower than by G₀W₀ in our tests."], "caution": "The crystal's structure or ground state is in some doubt; see the notes after the results.", "values": {"r²SCAN_gap_without_the_coupling_eV": 2.02, "r²SCAN_gap_with_the_coupling_eV": 2.02, "valence_top_at": "zone-boundary point k = (0.5, −0.5, 0.5)", "conduction_bottom_at": "zone-boundary point k = (0.5, 0, 0)", "valence_spin_splitting_meV": 0, "valence_spin_splitting_coefficient_α_eV_Å": 0, "conduction_spin_splitting_meV": 0, "conduction_spin_splitting_coefficient_α_eV_Å": 0}, "structure": {"cell": {"a": 7.443, "b": 9.094, "c": 10.233, "alpha": 101.29, "beta": 97.43, "gamma": 100.67}, "sites": [["C", "2i", 0.1373, 0.1206, 0.3487], ["C", "2i", 0.1183, 0.3565, 0.2926], ["C", "2i", 0.1798, 0.0638, 0.2253], ["C", "2i", 0.1587, 0.3046, 0.1665], ["C", "2i", 0.1928, 0.1563, 0.1296], ["C", "2i", 0.234, 0.1039, -0.0034], ["C", "2i", 0.2645, 0.9623, 0.952], ["C", "2i", 0.3019, 0.8999, 0.8197], ["C", "2i", 0.3226, 0.7471, 0.7916], ["C", "2i", 0.3154, 0.9823, 0.7176], ["C", "2i", 0.3627, 0.6791, 0.6684], ["C", "2i", 0.3519, 0.9147, 0.5935], ["C", "2i", 0.3799, 0.7653, 0.5709], ["H", "2i", 0.1373, 0.671, 0.167], ["H", "2i", 0.0822, 0.3008, 0.4772], ["H", "2i", 0.1208, 0.0547, 0.4252], ["H", "2i", 0.088, 0.4688, 0.3246], ["H", "2i", 0.1988, 0.9468, 0.2032], ["H", "2i", 0.1605, 0.3793, 0.0958], ["H", "2i", 0.3312, 0.6541, 0.1333], ["H", "2i", 0.2589, 0.8822, 0.0183], ["H", "2i", 0.2369, 0.1854, 0.9318], ["H", "2i", 0.303, 0.6821, 0.869], ["H", "2i", 0.2948, 0.099, 0.7337], ["H", "2i", 0.381, 0.5619, 0.6484], ["H", "2i", 0.3609, 0.9773, 0.5142], ["H", "2i", 0.3185, 0.3819, 0.8058], ["H", "2i", 0.5415, 0.482, 0.0938], ["O", "2i", 0.2117, 0.6702, 0.0955], ["O", "2i", 0.5584, 0.5892, 0.1364], ["N", "2i", 0.1106, 0.265, 0.3808], ["Cl", "2i", 0.0558, 0.2962, 0.6784], ["Cl", "2i", 0.4438, 0.6887, 0.4195]], "relaxed_in": "r²SCAN+rVV10", "starting_structure": "a measured one from the Crystallography Open Database"}, "ground_state": {"method": "r²SCAN+rVV10", "program": "dft", "energy_above_hull_meV_per_atom": 182, "magnetic_order": "none"}, "notes_on_the_results": {"notes": ["Without the coupling, neither edge is a threefold level that lies clear of the other bands, so no split-off energy is given.", "The remaining notes are on the crystal's structure and ground state.", "The crystal's relaxation moved far from the starting structure.", "Its volume ends 7% smaller than in the measured structure from which it began. The calculation leaves out thermal and zero-point expansion.", "Started from a learned potential's guess instead, DFT relaxes the crystal into another form, with space group P-1 and 10.12 Å³ per atom, which is 5 meV per atom lower."]}, "run_times": {"this_property": ["r²SCAN single point, 2 runs (66 atoms): 10 s (18 k-points) and 25 s (60 k-points) on 16 vCPUs (Intel Xeon).", "r²SCAN single point with band energies, 2 runs (66 atoms, 18 k-points): 16 s (bands at 32 k-points) and 21 s (bands at 66 k-points) on 16 vCPUs.", "r²SCAN+SOC single point with band energies (66 atoms, 18 k-points, with a search for the band edges over many further k-points): 50 s on 16 vCPUs (Intel Xeon).", "Together these used 33 vCPU-minutes."]}}